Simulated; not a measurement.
{"formula": "Sr3Ir7Zn2", "space_group": "R-3m", "property": "Mössbauer parameters", "of": {"nucleus": "193Ir"}, "method": {"name": "r²SCAN", "program": "dft", "known_error": "These runs use the DFT code's usual PAW data, as the ground state did."}, "notes": ["The hyperfine field rests on the calculated magnetic order, leaves out its orbital and dipolar parts, which can be as large, and isn't given as a value. It has hardly been tested at this nucleus, and may be several times off.", "Spin–orbit coupling is left out, which can move the gradients at and beside Ir. In our tests it moved some heavy elements' by next to nothing, and Bi's in Bi₂Se₃ by over half.", "The gradients are those of the magnetic state, whose order, uneven filling of the orbitals or slight distortion can give a site a gradient or an asymmetry that the structure's symmetry forbids."], "caution": "The crystal's structure or ground state is in some doubt; see the notes after the results.", "values": {"sites": {"Ir1": {"isomer_shift_mm_per_s": 1.32, "quadrupole_splitting_mm_per_s": -2.95, "Vzz_1e21_V_per_m2": -19.1, "asymmetry": 0, "Vzz_axis": "along c", "contact_hyperfine_field_T": null}, "Ir2": {"isomer_shift_mm_per_s": 0.91, "quadrupole_splitting_mm_per_s": -3.14, "Vzz_1e21_V_per_m2": -20.4, "asymmetry": 0.01, "Vzz_axis": "at 63° to its shortest bond (to Zn)", "contact_hyperfine_field_T": null}}, "mean_isomer_shift_mm_per_s": 0.97}, "structure": {"cell": {"a": 5.453, "c": 25.41}, "sites": [["Sr", "3a", 0, 0, 0], ["Sr", "6c", 0, 0, 0.1406], ["Ir", "3b", 0, 0, 0.5], ["Ir", "18h", 0.1635, 0.8365, 0.2515], ["Zn", "6c", 0, 0, 0.3352]], "relaxed_in": "r²SCAN", "starting_structure": "a guess, made by putting other elements into another crystal's structure, and relaxing or resizing it with learned potentials"}, "ground_state": {"method": "r²SCAN", "program": "dft", "energy_above_hull_meV_per_atom": 0, "magnetic_order": "ferromagnetic", "kind_of_order_is_decided_in_this_method": false}, "notes_on_the_results": {"notes": ["The parameters are for atoms at rest. Velocities are for the γ ray of 73 keV. The splitting has the sign of eQVzz, for the ground level's tabulated quadrupole moment Q of +751 mb (Stone, IAEA, INDC(NDS)-0833, 2021). A site's number counts its element's sites in the structure's order.", "At Ir1 the calculation gives a contact hyperfine field of −6.6 T, counted as positive along the crystal's net spin moment.", "At Ir2 the calculation gives a contact hyperfine field of −6.0 T, counted as positive along the crystal's net spin moment.", "By Löwdin's projections in the DFT code, Ir1's d orbitals hold 7.92 electrons, and dxy + dx²−y² − (dxz + dyz)/2 − dz² is +0.38, with z along the axis of Vzz; Ir2's d orbitals hold 8.09 electrons, and dxy + dx²−y² − (dxz + dyz)/2 − dz² is +0.36, with z along the axis of Vzz. These counts move charge from anions to cations, so they compare only between sites with like neighbours, and to about 0.03 electron. A positive imbalance makes Vzz more positive, but uneven p orbitals, which aren't counted, often outweigh it.", "The isomer shift is against Ir metal, from the density at the nucleus by a straight line that is fitted to the measured shifts of 7 sites. So few sites make the known error itself unsure, and five of them are complex ions, which we calculated in salts of our own choice.", "The remaining notes are on the crystal's structure and ground state.", "The magnetic order is undecided, since the lowest states are too close to rank with confidence. DFT often gives a metal weak moments that the real one lacks, so this one's may not be real.", "The moments vanish in a run with spin–orbit coupling, so the magnetic order that is given may exist only without it."]}, "run_times": {"this_property": ["r²SCAN single point with electric field gradients (12 atoms, 864 k-points, spin-polarised): 1.7 min on 16 vCPUs (Intel Xeon).", "r²SCAN single point with electric field gradients on a coarser k-mesh as a check (12 atoms, 500 k-points, spin-polarised): 2.8 min on 4 vCPUs (Intel Xeon).", "r²SCAN single point (12 atoms, 500 k-points, spin-polarised): 42 s on 16 vCPUs (AMD EPYC).", "Together these used 49 vCPU-minutes."]}}